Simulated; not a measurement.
{"formula": "Ni4Sb3Se5", "space_group": "R3", "property": "Mössbauer parameters", "of": {"nucleus": "121Sb"}, "method": {"name": "r²SCAN", "program": "dft", "known_error": "In our tests its isomer shifts missed 16 measured ones by 0.5 mm/s on average, and its quadrupole couplings missed 83 measured ones of various elements, three of them Sb's, by 10% in the median."}, "notes": ["The parameters are for atoms at rest. Velocities are for the γ ray of 37.13 keV. The coupling is eQVzz, for the ground level's tabulated quadrupole moment Q of −543 mb (Stone, IAEA, INDC(NDS)-0833, 2021).", "The isomer shift is against InSb, from the density at the nucleus by a straight line that is fitted to the measured shifts of 16 sites. In our tests that line put InSb itself at +0.47 mm/s, and not at zero. How well it ranks similar crystals hasn't been tested.", "Spin–orbit coupling is left out, which can move the gradients at and beside Sb. In our tests it moved some heavy elements' by next to nothing, and Bi's in Bi₂Se₃ by over half."], "values": {"sites": {"Sb": {"isomer_shift_mm_per_s": -2.35, "quadrupole_coupling_mm_per_s": -11.87, "Vzz_1e21_V_per_m2": 27.1, "asymmetry": 0.22, "Vzz_axis": "towards a neighbouring Se"}}}, "structure": {"cell": {"a": 8.456, "c": 10.718}, "sites": [["Ni", "3a", 0, 0, 0], ["Ni", "9b", 0.0046, 0.5112, 0.9889], ["Sb", "9b", 0.0885, 0.4137, 0.5322], ["Se", "3a", 0, 0, 0.3564], ["Se", "3a", 0, 0, 0.6296], ["Se", "9b", 0.0026, 0.7514, 0.1175]], "relaxed_in": "r²SCAN", "starting_structure": "a calculated one, made by putting other elements into a structure from the Materials Project or the Crystallography Open Database and relaxing it with the learned potential PET-OMat"}, "ground_state": {"method": "r²SCAN", "program": "dft", "energy_above_hull_meV_per_atom": 42, "magnetic_order": "none"}, "notes_on_the_results": {"notes": ["By Löwdin's projections, Sb's valence shell holds 1.80 s and 3.07 p electrons, of which the p orbital along the axis of Vzz holds 0.83 electrons, and the two across it 1.12 each on average. These counts move charge from anions to cations, so they compare only between sites with like neighbours, and to about 0.03 electron. In our tests such counts followed large changes of a gradient, but not always those of about 10%. In a few test crystals an s electron was worth about −19 mm/s of shift, and a p electron +1."]}, "run_times": {"this_property": ["r²SCAN single point with electric field gradients, 2 runs (12 atoms): 23 s (432 k-points) and 46 s (864 k-points) on 16 vCPUs (AMD EPYC).", "r²SCAN single point (12 atoms, 432 k-points): 32 s on 16 vCPUs (AMD EPYC).", "Together these used 27 vCPU-minutes."]}}